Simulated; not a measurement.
{"material": "amorphous AlHoO₃ on monolayer MoSe₂", "family": "amorphous insulators on monolayer channels", "design": {"channel": "MoSe2", "host": "Al", "guest": "Ho", "share": 0.5, "nitrogen": 0}, "what": "one periodic stack of amorphous AlHoO₃ and monolayer MoSe₂, with two interfaces", "formula": "Al26Ho26Mo12H8O82Se24", "method": "A stack is periodic, with one perfect trigonal prismatic sheet of 12 formula units between the two faces of a film of the insulator. The film was melted and quenched alone by the learned potential PET-MAD, with every mass set to 25 u, and four hydrogens on each face, which extra anions balance (two H₂O in an oxide). Restraints kept it within 21 Å, the anions apart, and each hydrogen on an anion near its face. That potential, with D3's dispersion, laid the sheet on the film and set the stack's height. Then r²SCAN+rVV10 relaxed its atoms for up to about eight steps at Γ, and r²SCAN at one other k-point lined up the sheet and the film's middle by the potentials at their atoms. The insulator's edges are medians over 6 cells of the glass alone, which PET-MAD quenched and r²SCAN relaxed. They are from PBE0 with 1/ε∞ of exact exchange, in one snapshot of PET-MAD's zero-point and 300 K vibrations. The sheet is cut from the 2H crystal, as r²SCAN+rVV10 relaxes that. Its edges are the free sheet's in HSE06, each moved as spin–orbit coupling moves r²SCAN's. The code is our DFT code, but for the crystal, the spin–orbit shifts and the glass's ε∞, which are VASP's.", "check_against_measurements": {"summary": "This method failed its check, against 20 barriers for holes by photoemission on MoS₂ and WS₂ of one or more layers. A change of insulator was 1.31 eV off (root mean square), where 0.5 was allowed and predicting no change gives 1.28. The values were 1.0 eV off, and the worst, one each of TiO₂ and ZnO, 2.5 eV. Three changes of channel on silica were 0.95 eV off, against 0.57. Six conduction edges by internal photoemission were from 0.4 eV too low to 1.4 eV too high. These figures are from before hydrogen was tethered to the anions in the melt. The channel's gap, which the barrier for electrons subtracts, is unchecked, as are the density, the permittivity and the bonds.", "properties": {}}, "known_limit": "Where our DFT code holds a lanthanide's 4f shell in the core, it uses pslibrary's PAW files with an added f projector. That projector was set by agreement with VASP, so a repeat in VASP isn't wholly independent.", "caveats": ["The barriers rest on the dipoles of the film's faces, which the potential and the assumed amount of hydrogen set, and the standard errors leave that out. The potential feels no long-range field, and nothing keeps a film unpolarised. So a stack's barriers are for the film's middle, between faces whose own can differ by 2 eV. An insulator that is grown on a sheet may meet it quite differently, and its screening of the sheet's gap isn't included.", "A stack has a gap if r²SCAN gives it over 0.3 eV at its one k-point. The others are averaged in, and the mean is unsound if they are the majority.", "The learned potential treated Ho as Y. DFT has Ho with its 4f shell in the core, so the edges leave out any 4f levels.", "By our own rule, a cell is partly crystallised if its cations' strongest Bragg peak is over half a perfect crystal's. Glassy ones have 0.15 to 0.4 of it, and some lie between.", "The hybrid's gaps of these glasses can miss those of real films by about 2 eV either way. Silica's is 9.9 eV against a measured 8.9 (Afanas'ev and Stesmans, 2000).", "The quick quench leaves defects in some films, such as molecules of water, or silicon with under four anions."], "this_stack": {"electron_barrier_ev": 2.563, "hole_barrier_ev": 2.007, "r2scan_gap_at_one_k_point_ev": 1.922}, "mean_of_all_stacks": {"electron_barrier_ev": 2.494, "hole_barrier_ev": 2.077, "percent_with_a_gap": 100.0}, "partly_crystallised": false, "strongest_bragg_peak_of_the_cations": 0.205, "closest_pair_across_without_hydrogen": {"atoms": "Se–O", "angstrom": 2.92}, "hydrogens_on_no_anion": 0, "oxygens_with_two_or_more_hydrogens": 0, "quench_ps": 14.1, "structure_from_learned_potential": {"lattice_angstrom": [[11.46, 0.0, 0.0], [-5.73, 9.924, 0.0], [0.0, 0.0, 26.169]], "sites_fractional": [["Mo", 0.1819, 0.6677, 0.0677], ["Se", 0.8492, 0.3338, 0.0044], ["Se", 0.8501, 0.3335, 0.1313], ["Mo", 0.3496, 0.002, 0.0684], ["Se", 0.0157, 0.6658, 0.0037], ["Se", 0.0163, 0.669, 0.1307], ["Mo", 0.1829, 0.1679, 0.068], ["Se", 0.8493, 0.8331, 0.0033], ["Se", 0.8515, 0.8343, 0.1294], ["Mo", 0.3507, 0.5022, 0.0677], ["Se", 0.0171, 0.1677, 0.0041], ["Se", 0.0147, 0.1663, 0.1305], ["Mo", 0.5166, 0.8347, 0.0674], ["Se", 0.1829, 0.5012, 0.0045], ["Se", 0.1828, 0.5001, 0.13], ["Mo", 0.5167, 0.3341, 0.0692], ["Se", 0.1844, 0.0023, 0.0048], ["Se", 0.1815, 0.0007, 0.1311], ["Mo", 0.6847, 0.6676, 0.0676], ["Se", 0.3514, 0.3359, 0.0056], ["Se", 0.349, 0.3355, 0.1316], ["Mo", 0.8497, 0.0001, 0.0668], ["Se", 0.5185, 0.668, 0.0043], ["Se", 0.5179, 0.669, 0.1308], ["Mo", 0.6833, 0.168, 0.068], ["Se", 0.3487, 0.8359, 0.0052], ["Se", 0.3498, 0.8339, 0.1308], ["Mo", 0.8508, 0.5002, 0.0683], ["Se", 0.5161, 0.1687, 0.0052], ["Se", 0.5163, 0.1671, 0.1322], ["Mo", 0.0168, 0.8337, 0.0666], ["Se", 0.6837, 0.4985, 0.0062], ["Se", 0.6846, 0.5027, 0.1318], ["Mo", 0.0151, 0.3335, 0.0674], ["Se", 0.6823, 0.0013, 0.0039], ["Se", 0.6832, 0.0, 0.1304], ["O", 0.5808, 0.9949, 0.411], ["O", 0.3808, 0.5978, 0.6466], ["Ho", 0.2477, 0.0932, 0.3844], ["O", 0.1092, 0.9297, 0.7765], ["Al", 0.0796, 0.7331, 0.3826], ["O", 0.1793, 0.6216, 0.6115], ["O", 0.9772, 0.2392, 0.6443], ["O", 0.5073, 0.1064, 0.4887], ["O", 0.8356, 0.8631, 0.5574], ["Al", 0.0845, 0.5367, 0.7709], ["O", 0.7727, 0.2733, 0.3551], ["O", 0.1714, 0.2869, 0.7965], ["O", 0.0526, 0.1022, 0.532], ["Al", 0.0094, 0.9313, 0.5467], ["Ho", 0.9438, 0.396, 0.4917], ["O", 0.7527, 0.3995, 0.4723], ["Al", 0.6976, 0.7366, 0.5253], ["O", 0.1058, 0.9333, 0.8701], ["O", 0.7024, 0.7701, 0.3841], ["Al", 0.7037, 0.2877, 0.2957], ["Al", 0.2455, 0.7458, 0.284], ["Ho", 0.8965, 0.8299, 0.4187], ["O", 0.947, 0.3714, 0.7794], ["O", 0.243, 0.185, 0.3053], ["O", 0.4836, 0.7581, 0.8108], ["O", 0.198, 0.7617, 0.4334], ["O", 0.4908, 0.9348, 0.5784], ["Ho", 0.8898, 0.8574, 0.7585], ["Ho", 0.0083, 0.4233, 0.3394], ["Ho", 0.6676, 0.7202, 0.6467], ["Al", 0.7865, 0.6101, 0.8483], ["O", 0.0823, 0.6867, 0.769], ["O", 0.4106, 0.4434, 0.4939], ["O", 0.9528, 0.6655, 0.8566], ["Ho", 0.6294, 0.2106, 0.4243], ["O", 0.7512, 0.6355, 0.3041], ["Ho", 0.2148, 0.129, 0.8225], ["Ho", 0.3259, 0.9705, 0.6119], ["O", 0.3253, 0.3807, 0.5964], ["Ho", 0.4997, 0.3999, 0.5588], ["O", 0.2087, 0.4421, 0.313], ["O", 0.3932, 0.7122, 0.9003], ["O", 0.6233, 0.4714, 0.3969], ["Ho", 0.5456, 0.4159, 0.7488], ["O", 0.3166, 0.1971, 0.8979], ["O", 0.3566, 0.7513, 0.7172], ["Ho", 0.654, 0.7726, 0.3003], ["O", 0.3582, 0.6235, 0.3968], ["Al", 0.857, 0.2609, 0.6106], ["O", 0.8878, 0.0406, 0.7386], ["O", 0.0228, 0.8472, 0.493], ["O", 0.5409, 0.4865, 0.668], ["O", 0.8232, 0.1946, 0.4551], ["O", 0.7877, 0.1269, 0.5649], ["O", 0.6418, 0.795, 0.7271], ["Al", 0.0216, 0.5861, 0.5841], ["O", 0.1227, 0.378, 0.5268], ["O", 0.9953, 0.2235, 0.3357], ["Ho", 0.5213, 0.3514, 0.8741], ["O", 0.2257, 0.2911, 0.6861], ["O", 0.665, 0.5631, 0.8979], ["Al", 0.7213, 0.9762, 0.7145], ["O", 0.5911, 0.6242, 0.5713], ["Al", 0.3307, 0.7258, 0.8397], ["Ho", 0.4021, 0.1443, 0.2772], ["O", 0.7285, 0.8152, 0.2242], ["O", 0.6894, 0.1778, 0.6394], ["O", 0.4268, 0.4812, 0.8473], ["O", 0.9158, 0.6358, 0.4088], ["Al", 0.6097, 0.4898, 0.3306], ["O", 0.2206, 0.5592, 0.8144], ["Ho", 0.4831, 0.9012, 0.4898], ["O", 0.1264, 0.6606, 0.3342], ["O", 0.4052, 0.5264, 0.7468], ["O", 0.3149, 0.9207, 0.2857], ["O", 0.1548, 0.6429, 0.2335], ["O", 0.9564, 0.6873, 0.5998], ["Al", 0.1685, 0.2761, 0.3317], ["Ho", 0.7392, 0.2865, 0.7936], ["Al", 0.2517, 0.6239, 0.6716], ["O", 0.9054, 0.4121, 0.5808], ["Ho", 0.8422, 0.0427, 0.502], ["Ho", 0.128, 0.1966, 0.61], ["O", 0.0799, 0.4772, 0.4228], ["O", 0.4434, 0.1235, 0.3614], ["Al", 0.2987, 0.4558, 0.8035], ["Al", 0.0948, 0.7948, 0.8274], ["O", 0.5876, 0.1316, 0.2711], ["Al", 0.0139, 0.8131, 0.6444], ["O", 0.7528, 0.7323, 0.819], ["O", 0.2231, 0.2756, 0.3948], ["O", 0.2774, 0.1336, 0.4665], ["O", 0.3993, 0.7359, 0.3005], ["Ho", 0.2702, 0.882, 0.7393], ["O", 0.6895, 0.9343, 0.6481], ["Ho", 0.2987, 0.5508, 0.5592], ["Al", 0.4707, 0.7073, 0.7467], ["O", 0.091, 0.9703, 0.6077], ["Al", 0.5966, 0.1527, 0.6957], ["O", 0.6419, 0.8375, 0.4939], ["Al", 0.6485, 0.0239, 0.6049], ["O", 0.6401, 0.2364, 0.8709], ["Al", 0.1311, 0.7801, 0.4941], ["Al", 0.3682, 0.4427, 0.6644], ["O", 0.272, 0.9101, 0.5263], ["Ho", 0.5719, 0.6795, 0.8711], ["O", 0.693, 0.9677, 0.3161], ["O", 0.591, 0.3545, 0.2949], ["Al", 0.3548, 0.582, 0.332], ["Al", 0.2342, 0.6229, 0.4371], ["O", 0.1676, 0.837, 0.6682], ["O", 0.934, 0.0295, 0.4303], ["O", 0.0831, 0.8864, 0.3753], ["Ho", 0.8173, 0.088, 0.3785], ["O", 0.1344, 0.4974, 0.7118], ["O", 0.6957, 0.458, 0.811], ["O", 0.8717, 0.7862, 0.681], ["O", 0.272, 0.8372, 0.8298], ["O", 0.4258, 0.0442, 0.6861], ["O", 0.4197, 0.25, 0.7988], ["O", 0.3381, 0.6793, 0.4925], ["O", 0.7247, 0.6468, 0.4755], ["Ho", 0.5336, 0.6052, 0.4253], ["O", 0.0615, 0.6169, 0.5179], ["O", 0.6418, 0.3044, 0.7252], ["Ho", 0.2003, 0.2745, 0.4749], ["Ho", 0.5071, 0.9662, 0.3302], ["Al", 0.7623, 0.5337, 0.4399], ["O", 0.6666, 0.0844, 0.7398], ["Ho", 0.0431, 0.2707, 0.7273], ["O", 0.4942, 0.5534, 0.3308], ["O", 0.3834, 0.1693, 0.5701], ["O", 0.8666, 0.4078, 0.272], ["Al", 0.3573, 0.0869, 0.5104], ["H", 0.7965, 0.6235, 0.2755], ["H", 0.8979, 0.4514, 0.2395], ["H", 0.1999, 0.6293, 0.2053], ["H", 0.7634, 0.9082, 0.2155], ["H", 0.0855, 0.909, 0.9053], ["H", 0.341, 0.6884, 0.9312], ["H", 0.6248, 0.1666, 0.8949], ["H", 0.2766, 0.133, 0.9253]]}, "structure_after_r2scan": {"lattice_angstrom": [[11.46, 0.0, 0.0], [-5.73, 9.924, 0.0], [0.0, 0.0, 26.169]], "sites_fractional": [["Mo", 0.2523, 0.7006, 0.0688], ["Se", 0.9186, 0.3657, 0.0053], ["Se", 0.9198, 0.3663, 0.1326], ["Mo", 0.4204, 0.0333, 0.0696], ["Se", 0.0857, 0.6995, 0.0047], ["Se", 0.0858, 0.7012, 0.1319], ["Mo", 0.2531, 0.2004, 0.0683], ["Se", 0.9191, 0.8662, 0.0043], ["Se", 0.918, 0.8648, 0.1323], ["Mo", 0.4202, 0.5329, 0.0673], ["Se", 0.0859, 0.199, 0.0048], ["Se", 0.086, 0.1987, 0.1322], ["Mo", 0.5851, 0.8654, 0.0687], ["Se", 0.2504, 0.5319, 0.0055], ["Se", 0.2541, 0.5327, 0.1309], ["Mo", 0.5872, 0.3669, 0.0688], ["Se", 0.2538, 0.0325, 0.0061], ["Se", 0.2519, 0.0334, 0.1323], ["Mo", 0.7528, 0.6998, 0.068], ["Se", 0.4212, 0.366, 0.0044], ["Se", 0.42, 0.3674, 0.1318], ["Mo", 0.9196, 0.0321, 0.0685], ["Se", 0.5865, 0.7007, 0.0039], ["Se", 0.5853, 0.6981, 0.1314], ["Mo", 0.7528, 0.1998, 0.0691], ["Se", 0.4194, 0.868, 0.0057], ["Se", 0.4187, 0.8649, 0.1331], ["Mo", 0.9203, 0.5333, 0.0688], ["Se", 0.5863, 0.1996, 0.0057], ["Se", 0.5866, 0.2006, 0.1329], ["Mo", 0.0847, 0.8658, 0.0682], ["Se", 0.7546, 0.5329, 0.0052], ["Se", 0.7536, 0.5344, 0.1324], ["Mo", 0.0847, 0.3644, 0.0687], ["Se", 0.7525, 0.033, 0.0054], ["Se", 0.7524, 0.0319, 0.1321], ["O", 0.5646, 0.9903, 0.4123], ["O", 0.367, 0.595, 0.6467], ["Ho", 0.2262, 0.087, 0.3873], ["O", 0.0901, 0.92, 0.7755], ["Al", 0.0616, 0.7272, 0.3808], ["O", 0.1639, 0.6161, 0.6098], ["O", 0.9609, 0.225, 0.6434], ["O", 0.4939, 0.102, 0.4911], ["O", 0.8227, 0.8602, 0.5551], ["Al", 0.0663, 0.5271, 0.7682], ["O", 0.7546, 0.2655, 0.3568], ["O", 0.1491, 0.2755, 0.795], ["O", 0.0385, 0.1021, 0.5324], ["Al", 0.996, 0.9305, 0.5444], ["Ho", 0.9275, 0.3902, 0.4905], ["O", 0.7382, 0.3932, 0.4709], ["Al", 0.6826, 0.7321, 0.5248], ["O", 0.0933, 0.9258, 0.8691], ["O", 0.6838, 0.7647, 0.3836], ["Al", 0.6848, 0.2795, 0.2978], ["Al", 0.2345, 0.7401, 0.2846], ["Ho", 0.878, 0.8222, 0.4176], ["O", 0.9272, 0.3619, 0.7763], ["O", 0.2245, 0.1779, 0.3091], ["O", 0.4644, 0.7456, 0.8091], ["O", 0.1797, 0.7561, 0.432], ["O", 0.4712, 0.9264, 0.579], ["Ho", 0.8718, 0.8474, 0.7573], ["Ho", 0.9883, 0.4154, 0.3415], ["Ho", 0.6485, 0.7113, 0.6465], ["Al", 0.7655, 0.5989, 0.8464], ["O", 0.0639, 0.677, 0.7673], ["O", 0.3948, 0.4432, 0.4975], ["O", 0.9326, 0.6585, 0.855], ["Ho", 0.6126, 0.2032, 0.426], ["O", 0.7296, 0.6291, 0.3038], ["Ho", 0.1934, 0.1197, 0.8201], ["Ho", 0.307, 0.9611, 0.6112], ["O", 0.2983, 0.374, 0.5976], ["Ho", 0.475, 0.3958, 0.5644], ["O", 0.1902, 0.4366, 0.3138], ["O", 0.3756, 0.6973, 0.8989], ["O", 0.6053, 0.4673, 0.3978], ["Ho", 0.5257, 0.4025, 0.7455], ["O", 0.2939, 0.1925, 0.8951], ["O", 0.3361, 0.7426, 0.7171], ["Ho", 0.6327, 0.7666, 0.3013], ["O", 0.3396, 0.6125, 0.3996], ["Al", 0.8419, 0.2486, 0.6094], ["O", 0.8709, 0.0297, 0.738], ["O", 0.0089, 0.8455, 0.491], ["O", 0.5182, 0.4736, 0.6653], ["O", 0.8064, 0.1877, 0.4553], ["O", 0.7681, 0.1147, 0.5641], ["O", 0.623, 0.7847, 0.7263], ["Al", 0.0039, 0.5763, 0.583], ["O", 0.1107, 0.383, 0.5223], ["O", 0.9771, 0.2187, 0.3373], ["Ho", 0.4986, 0.3413, 0.8696], ["O", 0.2066, 0.2799, 0.6873], ["O", 0.6419, 0.5478, 0.8958], ["Al", 0.7045, 0.9663, 0.7138], ["O", 0.5779, 0.6206, 0.5715], ["Al", 0.3121, 0.7139, 0.8383], ["Ho", 0.3827, 0.135, 0.283], ["O", 0.7266, 0.8196, 0.2273], ["O", 0.676, 0.1671, 0.6398], ["O", 0.4076, 0.4711, 0.8439], ["O", 0.8974, 0.6296, 0.4069], ["Al", 0.5915, 0.4837, 0.3314], ["O", 0.2014, 0.548, 0.8124], ["Ho", 0.4684, 0.8969, 0.4909], ["O", 0.1067, 0.6524, 0.332], ["O", 0.3841, 0.5148, 0.7435], ["O", 0.2989, 0.9135, 0.2877], ["O", 0.1722, 0.6451, 0.2293], ["O", 0.9308, 0.6675, 0.6023], ["Al", 0.1499, 0.2706, 0.3341], ["Ho", 0.7202, 0.2783, 0.7913], ["Al", 0.2341, 0.618, 0.67], ["O", 0.8956, 0.4006, 0.5795], ["Ho", 0.827, 0.0365, 0.501], ["Ho", 0.1132, 0.1832, 0.612], ["O", 0.0596, 0.4751, 0.422], ["O", 0.4213, 0.1145, 0.3645], ["Al", 0.2779, 0.4439, 0.8007], ["Al", 0.077, 0.7852, 0.8257], ["O", 0.5674, 0.1229, 0.2744], ["Al", 0.9935, 0.8009, 0.6431], ["O", 0.732, 0.7214, 0.8173], ["O", 0.2039, 0.271, 0.3972], ["O", 0.2652, 0.1327, 0.4679], ["O", 0.3867, 0.7308, 0.3041], ["Ho", 0.251, 0.8729, 0.7379], ["O", 0.6725, 0.923, 0.6475], ["Ho", 0.2818, 0.5466, 0.5578], ["Al", 0.4514, 0.6976, 0.7446], ["O", 0.0733, 0.9584, 0.6061], ["Al", 0.5786, 0.1402, 0.6948], ["O", 0.6253, 0.8329, 0.4942], ["Al", 0.6306, 0.013, 0.6044], ["O", 0.6139, 0.2253, 0.8666], ["Al", 0.1154, 0.7761, 0.4929], ["Al", 0.3459, 0.4372, 0.667], ["O", 0.2556, 0.9059, 0.5259], ["Ho", 0.5526, 0.667, 0.8679], ["O", 0.674, 0.9612, 0.3173], ["O", 0.5713, 0.3457, 0.297], ["Al", 0.3368, 0.5739, 0.3347], ["Al", 0.2158, 0.6177, 0.4383], ["O", 0.1489, 0.829, 0.6675], ["O", 0.9142, 0.02, 0.4294], ["O", 0.0648, 0.8811, 0.3748], ["Ho", 0.7991, 0.0815, 0.3794], ["O", 0.1183, 0.4869, 0.7096], ["O", 0.6745, 0.4481, 0.8078], ["O", 0.8528, 0.7788, 0.6802], ["O", 0.2538, 0.8257, 0.8285], ["O", 0.4079, 0.0319, 0.6853], ["O", 0.3961, 0.2407, 0.7956], ["O", 0.3189, 0.6793, 0.4936], ["O", 0.7115, 0.6455, 0.4741], ["Ho", 0.5199, 0.6011, 0.4256], ["O", 0.0413, 0.6125, 0.517], ["O", 0.6205, 0.292, 0.7236], ["Ho", 0.19, 0.2745, 0.477], ["Ho", 0.4903, 0.9596, 0.3325], ["Al", 0.7465, 0.5281, 0.4398], ["O", 0.6512, 0.0759, 0.7397], ["Ho", 0.0218, 0.2596, 0.7259], ["O", 0.4758, 0.5464, 0.3324], ["O", 0.3626, 0.1625, 0.5722], ["O", 0.8472, 0.3969, 0.2732], ["Al", 0.3438, 0.0843, 0.5116], ["H", 0.7792, 0.6227, 0.2755], ["H", 0.8718, 0.4377, 0.24], ["H", 0.2039, 0.5836, 0.2222], ["H", 0.7658, 0.9154, 0.2226], ["H", 0.065, 0.8985, 0.9037], ["H", 0.3194, 0.6552, 0.9283], ["H", 0.5939, 0.1515, 0.8891], ["H", 0.2606, 0.1179, 0.9186]]}, "definitions": "The barrier for holes is the channel's valence edge less the insulator's, and that for electrons is the insulator's conduction edge less the channel's. By our own rule, the glass's valence edge passes over one filled level for every 20 anions, which in oxides usually puts it 0.2 to 0.7 eV under the highest, and with nitrogen can put it further. Its conduction edge passes over up to as many empty levels that are spread over fewer than ten atoms.", "run_times": ["r²SCAN and HSE06 on the channel in our DFT code, 2 runs (3 to 12 atoms): 10 to 58 s each on 16 vCPUs (AMD EPYC).", "melt, quench and vibrations of the glass with PET-MAD, 6 runs (110 atoms): 1,949 to 2,790 s each on 4 vCPUs (AMD EPYC).", "r²SCAN relaxation of the glass in our DFT code, 6 runs (110 atoms): 90 to 721 s each on 16 vCPUs (AMD EPYC, Intel Xeon).", "levels of the glass in our DFT code, once with HSE06 and twice with dielectric-dependent PBE0, 6 runs (110 atoms): 188 to 344 s each on 16 vCPUs (AMD EPYC).", "melt and quench of the film with PET-MAD, 16 runs (142 atoms): 1,710 to 2,737 s each on 4 vCPUs (AMD EPYC).", "relaxation of the sheet on the film with PET-MAD and D3, 16 runs (178 atoms): 414 to 959 s each on 4 vCPUs (AMD EPYC).", "r²SCAN+rVV10 relaxation of the stack in our DFT code, 16 runs (178 atoms): 90 to 227 s each on 16 vCPUs (AMD EPYC, Intel Xeon)."]}